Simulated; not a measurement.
{"formula": "Ba3Si2As4", "space_group": "C2/c", "property": "phonon spectrum", "method": {"name": "harmonic phonons by finite displacements in r²SCAN+rVV10", "program": "The DFT code for the forces and phonopy 4.13 for the interpolation, with our own scripts for the force constants and sums", "known_error": "In our tests of r²SCAN on insulators without moments, the highest optical frequency at Γ, without any longitudinal shift, was typically 1.3% from the measured one (91 crystals) and the entropy at 298 K 1.2% (62), with nine in ten within about 6 and 4%, but one soft polar mode was 30% too low."}, "notes": ["The force constants are from frozen waves at 6 distinct wavevectors, on a superlattice that is at least 15 Å across.", "The LO–TO splitting is from Born charges and ε∞ found by perturbation theory with r²SCAN.", "The sums over the modes are given whether or not the crystal survives to each temperature, and leave out anharmonicity and thermal expansion.", "An instability between the calculated wavevectors could be missed, as could a weak one to a uniform strain.", "The Debye temperature is that of a Debye spectrum with the same mean frequency, and can lie far from the usual one, which rests on the sound waves.", "The dispersion's lines are in the reciprocal axes of the conventional cell, and run from Γ up to the wave that doubles the primitive cell. A point with * is interpolated, which is least sure for the lowest branches, and can make a real mode imaginary. At ζ = 0 the longitudinal modes have their shift for that direction.", "Wavevectors q are in the reciprocal axes of the conventional cell. After ≡ comes the shortest equivalent one."], "caution": "The crystal's structure or ground state is in some doubt; see the notes after the results.", "values": {"has_imaginary_modes": false, "highest_frequency_cm-1": 448, "optical_frequencies_at_gamma_cm-1": [40, 40, 50, 51, 67, 71, 71, 72, 75, 76, 76, 80, 82, 94, 96, 96, 105, 106, 107, 108, 110, 124, 124, 130, 131, 132, 133, 135, 136, 141, 143, 145, 148, 155, 158, 171, 172, 186, 196, 235, 247, 292, 293, 340, 341, 350, 357, 371, 373, 447, 447], "frequencies_at_zone_boundary_cm-1": {"q = (1, 0, 0) ≡ (0, 1, 0)": [30, 32, 48, 50, 50, 55, 63, 65, 65, 68, 75, 75, 78, 78, 81, 82, 82, 83, 94, 97, 108, 108, 108, 111, 122, 123, 129, 132, 133, 134, 138, 141, 144, 146, 146, 147, 155, 163, 171, 176, 186, 197, 235, 251, 292, 292, 343, 349, 350, 368, 370, 377, 447, 448], "q = (0, 0, 1/2)": [34, 34, 39, 39, 48, 48, 55, 55, 63, 63, 70, 70, 79, 79, 84, 84, 90, 90, 94, 94, 113, 113, 117, 117, 122, 122, 128, 128, 133, 133, 139, 139, 141, 141, 145, 145, 156, 156, 172, 172, 193, 193, 243, 243, 292, 292, 347, 347, 356, 356, 375, 375, 447, 447], "q = (1/2, 1/2, 1/2)": [37, 45, 45, 51, 56, 57, 60, 62, 64, 72, 74, 76, 77, 77, 81, 84, 88, 90, 93, 94, 98, 99, 109, 116, 116, 130, 132, 132, 134, 135, 140, 140, 142, 144, 144, 146, 153, 161, 172, 175, 186, 197, 236, 248, 291, 292, 343, 352, 353, 354, 373, 383, 446, 447], "q = (1/2, 1/2, 0)": [38, 43, 45, 48, 59, 60, 60, 65, 68, 69, 70, 71, 74, 76, 83, 84, 88, 88, 90, 94, 97, 99, 113, 114, 120, 123, 131, 132, 135, 137, 139, 140, 143, 144, 144, 150, 155, 156, 176, 176, 191, 191, 246, 247, 292, 292, 347, 347, 352, 354, 371, 375, 447, 448], "q = (1, 0, 1/2) ≡ (0, 1, 1/2)": [42, 42, 50, 50, 54, 54, 58, 58, 65, 65, 70, 70, 74, 74, 80, 80, 85, 85, 101, 101, 108, 108, 116, 116, 121, 121, 127, 127, 131, 131, 138, 138, 143, 143, 147, 147, 156, 156, 172, 172, 194, 194, 245, 245, 291, 291, 350, 350, 353, 353, 378, 378, 448, 448]}, "dispersion_cm-1": {"(ζ, 0, 0)": {"ζ = 0": [0, 0, 0, 40, 42, 50, 51, 67, 71, 71, 72, 75, 76, 76, 82, 84, 94, 96, 97, 105, 106, 108, 109, 110, 123, 129, 130, 132, 133, 135, 136, 138, 141, 144, 145, 148, 155, 158, 172, 178, 186, 196, 247, 249, 292, 293, 340, 341, 350, 357, 371, 373, 447, 447], "ζ = 1/2*": [40, 43, 45, 48, 56, 57, 63, 66, 67, 68, 71, 73, 74, 76, 78, 86, 87, 90, 93, 94, 96, 99, 112, 115, 120, 122, 130, 131, 136, 136, 139, 140, 143, 144, 145, 150, 155, 156, 174, 177, 191, 192, 244, 250, 291, 293, 344, 346, 352, 357, 372, 374, 447, 448], "ζ = 1": [30, 32, 48, 50, 50, 55, 63, 65, 65, 68, 75, 75, 78, 78, 81, 82, 82, 83, 94, 97, 108, 108, 108, 111, 122, 123, 129, 132, 133, 134, 138, 141, 144, 146, 146, 147, 155, 163, 171, 176, 186, 197, 235, 251, 292, 292, 343, 349, 350, 368, 370, 377, 447, 448]}, "(0, ζ, 0)": {"ζ = 0": [0, 0, 0, 40, 40, 50, 51, 67, 71, 72, 74, 75, 76, 80, 80, 82, 94, 96, 96, 106, 107, 108, 108, 116, 123, 124, 130, 131, 133, 133, 136, 136, 143, 145, 148, 150, 155, 158, 171, 172, 187, 196, 235, 247, 292, 293, 340, 350, 357, 369, 371, 373, 447, 447], "ζ = 1/2*": [17, 27, 38, 39, 44, 53, 60, 61, 64, 72, 72, 74, 77, 79, 81, 82, 90, 95, 97, 100, 105, 108, 109, 114, 121, 125, 129, 131, 132, 136, 137, 138, 143, 145, 147, 148, 155, 161, 171, 174, 186, 196, 235, 249, 292, 292, 342, 349, 353, 368, 371, 376, 447, 447], "ζ = 1": [30, 32, 48, 50, 50, 55, 63, 65, 65, 68, 75, 75, 78, 78, 81, 82, 82, 83, 94, 97, 108, 108, 108, 111, 122, 123, 129, 132, 133, 134, 138, 141, 144, 146, 146, 147, 155, 163, 171, 176, 186, 197, 235, 251, 292, 292, 343, 349, 350, 368, 370, 377, 447, 448]}, "(0, 0, ζ)": {"ζ = 0": [0, 0, 0, 40, 46, 50, 51, 70, 71, 71, 72, 75, 76, 76, 82, 86, 94, 96, 96, 105, 106, 108, 109, 110, 123, 125, 130, 131, 132, 133, 135, 136, 141, 145, 148, 154, 155, 158, 172, 174, 186, 196, 242, 247, 292, 293, 341, 348, 354, 357, 371, 373, 447, 447], "ζ = 1/4*": [21, 22, 41, 42, 50, 50, 55, 63, 66, 72, 73, 77, 77, 80, 81, 83, 86, 87, 94, 99, 106, 107, 113, 114, 121, 124, 128, 130, 134, 135, 138, 139, 142, 144, 146, 147, 155, 158, 172, 174, 189, 195, 242, 245, 292, 292, 343, 350, 353, 357, 373, 374, 447, 447], "ζ = 1/2": [34, 34, 39, 39, 48, 48, 55, 55, 63, 63, 70, 70, 79, 79, 84, 84, 90, 90, 94, 94, 113, 113, 117, 117, 122, 122, 128, 128, 133, 133, 139, 139, 141, 141, 145, 145, 156, 156, 172, 172, 193, 193, 243, 243, 292, 292, 347, 347, 356, 356, 375, 375, 447, 447]}}, "density_of_states": {"bin_width_cm-1": 25, "percent_of_modes": [0, 7, 15, 15, 10, 19, 7, 4, 0, 4, 0, 4, 0, 3, 6, 2, 0, 4]}, "mean_frequency_cm-1": 159, "mean_frequency_by_element_cm-1": {"Ba": 82, "Si": 311, "As": 141}, "debye_temperature_of_the_mean_frequency_K": 305, "widest_gap_cm-1": 63, "branch_groups": [{"branches": 38, "range_cm-1": [0, 163], "kinetic_energy_percent": {"As": 49, "Ba": 47}}, {"branches": 2, "range_cm-1": [170, 178], "kinetic_energy_percent": {"As": 83, "Si": 12}}, {"branches": 2, "range_cm-1": [186, 197], "kinetic_energy_percent": {"As": 96}}, {"branches": 2, "range_cm-1": [235, 251], "kinetic_energy_percent": {"Si": 69, "As": 31}}, {"branches": 2, "range_cm-1": [291, 293], "kinetic_energy_percent": {"Si": 85, "As": 15}}, {"branches": 6, "range_cm-1": [340, 383], "kinetic_energy_percent": {"Si": 84, "As": 16}}, {"branches": 2, "range_cm-1": [446, 448], "kinetic_energy_percent": {"Si": 98}}], "zero_point_energy_meV_per_atom": 29.6, "vibrational_free_energy_meV_per_atom": {"50 K": 29, "100 K": 23, "200 K": 0, "298 K": -35, "600 K": -182, "1000 K": -437}, "vibrational_entropy_J_per_K_mol_atoms": {"50 K": 5.9, "100 K": 15.3, "200 K": 28.9, "298 K": 37.9, "600 K": 54.7, "1000 K": 67.3}, "isochoric_heat_capacity_J_per_K_mol_atoms": {"50 K": 9.9, "100 K": 16.9, "200 K": 21.8, "298 K": 23.3, "600 K": 24.5, "1000 K": 24.8}, "isochoric_specific_heat_at_298_K_J_per_g_K": 0.274, "mean_on_site_force_constant_N_per_m": {"Ba": 64, "Si": 178, "As": 106}, "rms_displacement_along_one_axis_at_298_K_Å": {"Ba": 0.115, "Si": 0.095, "As": 0.102}, "rms_displacement_along_one_axis_at_0_K_Å": {"Ba": 0.042, "Si": 0.05, "As": 0.045}, "rms_displacement_by_axis_at_298_K_Å": {"Ba": {"a": 0.112, "b": 0.108, "c": 0.122}, "Si": {"a": 0.091, "b": 0.095, "c": 0.099}, "As": {"a": 0.107, "b": 0.096, "c": 0.099}}}, "structure": {"cell": {"a": 9.566, "b": 17.481, "c": 7.718, "beta": 122.58}, "sites": [["Ba", "4e", 0, 0.0565, 0.25], ["Ba", "4e", 0, 0.5659, 0.25], ["Ba", "4e", 0, 0.8097, 0.25], ["Si", "8f", 0.148, 0.3186, 0.3435], ["As", "8f", 0.2394, 0.4276, 0.2545], ["As", "8f", 0.2455, 0.198, 0.2945]], "relaxed_in": "r²SCAN+rVV10", "starting_structure": "a measured one from the Crystallography Open Database"}, "ground_state": {"method": "r²SCAN+rVV10", "program": "dft", "energy_above_hull_meV_per_atom": 0, "magnetic_order": "none"}, "notes_on_the_results": {"notes": ["The optical frequencies at Γ are without the shift of the longitudinal modes, which takes none above the highest.", "The zone's boundary is listed only where a wave doubles the cell. The softest mode there has 73% of its kinetic energy on Ba and 26% on As. Ba moves furthest.", "The remaining notes are on the crystal's structure and ground state.", "At its size, the gap in r²SCAN+rVV10 is typically 20 to 40% too narrow, by our tests, and can be under half the real one."]}, "run_times": {"this_property": ["r²SCAN+rVV10 single point, 128 runs: from 13 s (18 atoms, 48 k-points) to 43 s (36 atoms, 24 k-points) on 16 vCPUs (AMD EPYC), summing to 59 min.", "r²SCAN DFPT permittivity and Born charges with their ground state (18 atoms, 48 k-points, further k-points of its own for the field's response): 7 s on one H100 GPU.", "phonopy, phonon spectrum and thermal properties from given force constants (18 atoms): 7 s on 4 vCPUs (AMD EPYC).", "phonopy, phonon density of states from given force constants (18 atoms): 4 s on 4 vCPUs (AMD EPYC).", "phonopy, phonon dispersion from given force constants (18 atoms): 3 s on 4 vCPUs (AMD EPYC).", "Together these used 16 vCPU-hours and 7 s of an H100."]}}